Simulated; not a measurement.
{"formula": "ScAl3C3", "space_group": "P6_3/mmc", "property": "quasiparticle band gap", "method": {"name": "G₀W₀ from HSE06, without phonons or spin–orbit coupling", "program": "dft", "known_error": "In our tests on six crystals whose gaps in r²SCAN are too narrow to start from, G₀W₀ from HSE06 without spin–orbit coupling was 0.1 to 0.5 eV wider than the measured gap."}, "notes": ["The DFT code gives the quasiparticle levels, and our own scripts extrapolate them in plane waves and k-points and interpolate them onto a denser mesh of k-points."], "structure": {"cell": {"a": 3.346, "c": 16.722}, "sites": [["Sc", "2a", 0, 0, 0], ["Al", "2c", "1/3", "2/3", 0.25], ["Al", "4f", "1/3", "2/3", 0.6295], ["C", "2d", "1/3", "2/3", 0.75], ["C", "4f", "1/3", "2/3", 0.0869]], "relaxed_in": "r²SCAN", "starting_structure": "a measured one from the Crystallography Open Database"}, "values": {"band_gap_eV": 1.14, "gap_type": "indirect", "valence_top_at": "Γ", "conduction_bottom_at": "M", "least_direct_gap_eV": 2.65, "least_direct_gap_at": "M", "numerical_error_eV": 0.06, "quasiparticle_weight_at_valence_top": 0.79, "quasiparticle_weight_at_conduction_bottom": 0.8, "gap_between_the_same_states_in_HSE06_eV": 0.74, "gap_between_the_same_states_with_bare_exchange_eV": 6.5}, "ground_state": {"method": "r²SCAN", "program": "dft", "energy_above_hull_meV_per_atom": 0, "band_gap_eV": 0.29, "magnetic_order": "none"}, "notes_on_the_results": {"notes": ["On 128 k-points, with the screening and the empty bands cut off at 100 eV, G₀W₀'s gap is an unconverged 0.94 eV. Extrapolating the mesh, from 72 and 128 points, changes that by +0.02 eV. Extrapolating the basis, by runs with harder PAW files and cutoffs of up to 260 eV on a coarser mesh, and by a remainder that is fitted to higher cutoffs in small cells, changes it by +0.18 eV. The numerical error is about ±0.06 eV, mostly from the basis."]}, "run_times": {"this_property": ["G₀W₀@HSE06 quasiparticle energies with their ground state, 5 runs (14 atoms): from 26 s (72 k-points, 400 bands, 100 eV screening cutoff) to 53 s (16 k-points, 1,599 bands, 260 eV screening cutoff) on 16 vCPUs (AMD EPYC), summing to 2.8 min.", "G₀W₀@HSE06 quasiparticle energies with their ground state (14 atoms, 16 k-points, 400 bands, 100 eV screening cutoff): 19 s on 4 vCPUs (AMD EPYC).", "r²SCAN single point with band energies (14 atoms, 162 k-points, bands at 10 k-points): 7 s on 4 vCPUs (AMD EPYC).", "Together these used 47 vCPU-minutes."]}}